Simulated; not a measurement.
{"formula": "CaAuZnAl2", "space_group": "I4mm", "property": "orbital make-up of the electronic states", "method": {"name": "r²SCAN, with Löwdin's projections of the states", "program": "our DFT code", "known_error": "In our tests on 61 crystals, our DFT code and VASP agreed within 0.05 eV on a centre and 1 point on a share nine times in ten, but another choice of orbitals often changes a share by 10 to 60% of itself, and typically moves a centre by 0.1 eV, or by 0.3 for an early metal's d and 0.7 for a metal's p."}, "notes": ["Our DFT code projects the states on free atoms' orbitals, made orthogonal by Löwdin's method, and our own script averages over energy, so counts and shares are approximate.", "A shell's centre is the mean energy of the middle 80% of its filled states, over all its element's atoms, and its marks are the means around their 10% and 90% points. Its count includes its share of the bonds, so a formally empty shell has one too.", "In our tests against measurement (in arXiv:1505.05245 and arXiv:2007.11150), r²SCAN put the d states of Zn and Cd 1.6 to 3.2 eV too high.", "Energies are from the Fermi level, and states are counted down to −12 eV, or −17 for Zn 3d and Al 3p. A shell may have gaps between its marks, so its centre is a mean and needn't be a level. Weight in a distant band can pull a mark far out, and the centre too.", "Densities of states are of both spins, and are converged to about 5%, except beside narrow peaks and in dips. Those at the Fermi level are averaged over about 0.1 eV, so beside a steep edge they take in its tail.", "The rest of the states lies in shells that aren't named, such as most elements' outer s, or in no orbital, as between the atoms. Most metals' empty p shells aren't projected on, so their neighbours' counts and shares take in part of that weight.", "The empty d shell of Ca is projected on for the shares, and not for the counts.", "The d shell of Ca is wide enough to take in part of the neighbours' states, so its weight at the Fermi level can be too high.", "These states are calculated without spin–orbit coupling, which would split Au 5d."], "values": {"filled_shells": {"Au 5d": {"electrons_per_atom": 9.7, "centre_eV": -5.47, "lower_mark_eV": -6.4, "upper_mark_eV": -4.2}, "Zn 3d": {"electrons_per_atom": 9.9, "centre_eV": -7.54, "lower_mark_eV": -7.7, "upper_mark_eV": -7.2}, "Al 3p": {"electrons_per_atom": 2.7, "centre_eV": -3.2, "lower_mark_eV": -7.4, "upper_mark_eV": -0.5}}, "states_at_the_fermi_level_per_eV_per_atom": 0.37, "mean_states_per_eV_per_atom_in_ranges_from_the_fermi_level": {"−1.5 to 0 eV": 0.42, "−0.3 to 0 eV": 0.4, "0 to 0.3 eV": 0.36, "0 to 1.5 eV": 0.3}, "shares_at_the_fermi_level_percent": {"Al 3p": 46, "Ca 3d": 21, "Au 5d": 4, "Zn 3d": 1, "the rest": 27}, "states_at_the_fermi_level_per_eV_per_atom_of_its_element": {"Ca 3d": 0.4, "Au 5d": 0.083, "Zn 3d": 0.012, "Al 3p": 0.43}}, "structure": {"cell": {"a": 4.178, "c": 11.233}, "sites": [["Ca", "2a", 0, 0, 0], ["Au", "2a", 0, 0, 0.3818], ["Zn", "2a", 0, 0, 0.6106], ["Al", "4b", 0, 0.5, 0.246]], "relaxed_in": "r²SCAN", "starting_structure": "a calculated one from the Open Quantum Materials Database"}, "ground_state": {"method": "r²SCAN", "program": "our DFT code", "energy_above_hull_meV_per_atom": 7, "magnetic_order": "none"}, "notes_on_the_results": {"notes": ["Within 1.5 eV of the Fermi level the density of states, per eV and atom and averaged over about 0.1 eV, is highest (0.52) at −0.85 eV. It stays above half of that from −2.73 to +1.28 eV, which reaches beyond those 1.5 eV. Within 1.5 eV of the Fermi level it is lowest (0.16) at the upper end of that range."]}, "run_times": {"this_property": ["Our DFT code, r²SCAN single point with density of states, 2 runs (5 atoms, 9×9×9 k-mesh, 17×17×17 k-mesh for the density of states): 45 to 47 s each on 4 vCPUs (AMD EPYC).", "Of these, the runs added for the analysis of the shells (methods run: r²SCAN) used 3.0 vCPU-minutes.", "Of these, the runs added for the analysis of the Fermi level (methods run: r²SCAN) used 3.1 vCPU-minutes.", "A calculation may also rest on runs that weren't added for it."]}}